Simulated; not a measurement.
{"formula": "Li4SmTb3Se8", "space_group": "R-3m", "property": "band gap", "method": {"name": "HSE06, without phonons or spin–orbit coupling", "program": "our DFT code", "known_error": "In our tests on six semiconductors with 4f electrons in the core, HSE06's gap was narrower than the measured one, mostly an edge of absorption, by 0.35 eV on average and by up to 0.6."}, "notes": ["Whether the gap is direct is left open, since the calculated cell is nearly 4 copies of a smaller one, whose bands it folds together.", "Real 4f levels can lie within the gap, and absorb light below it.", "The remaining notes are on the crystal's structure and ground state.", "Sm and Tb are calculated as trivalent, with their 4f electrons held in the core, so those moments and levels are left out. Their PAW files are pslibrary's, regenerated with an added f projector that was set by agreement with VASP.", "Sm's empty 4f level may really lie below the conduction band, and narrow the gap."], "structure": {"cell": {"a": 8.183, "c": 19.5}, "sites": [["Li", "3a", 0, 0, 0], ["Li", "9e", 0.5, 0, 0], ["Sm", "3b", 0, 0, 0.5], ["Tb", "9d", 0.5, 0, 0.5], ["Se", "6c", 0, 0, 0.2505], ["Se", "18h", 0.1648, 0.8352, 0.0822]], "relaxed_in": "r²SCAN", "starting_structure": "a calculated one from the Alexandria database"}, "values": {"band_gap_eV": 2.26, "gap_type": null, "least_direct_gap_eV": null}, "ground_state": {"method": "r²SCAN", "program": "our DFT code", "energy_above_hull_meV_per_atom": 1, "band_gap_eV": 1.87, "magnetic_order_without_4f_moments": "none"}, "run_times": {"this_property": ["Our DFT code, HSE06 single point with band energies (16 atoms, 3×3×3 k-mesh, bands at 2 k-points): 87 s on 16 vCPUs (Intel Xeon)."]}}